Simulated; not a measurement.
{"formula": "Ba5Nb2O10", "space_group": "Cmc2_1", "property": "Pockels effect", "method": {"name": "r²SCAN perturbation theory for χ⁽²⁾, the Raman tensors, the Born charges and the vibrations at Γ, in a clamped cell at 0 K and at low optical frequency", "program": "The DFT code, with our own scripts for combining those by Veithen, Gonze and Ghosez's formula", "known_error": "In our tests of χ⁽²⁾, from which the electrons' part follows, on 17 crystals with gaps over 1.5 eV in r²SCAN, a main entry was typically 15% from the one measured with infrared light and at worst 3 times it, in NaNO₂, and small entries were far rougher."}, "notes": ["The electrons' response keeps r²SCAN's own gap, which is about 3.2 eV on its k-mesh, though a mesh can miss the band edges. The electrons' part of r doesn't rest on the vibrations, and is given for its own best directions.", "The remaining notes are on the crystal's structure and ground state.", "In a wide-gap oxide of Ti, V, Nb, Ta, Mo or W, the gap in r²SCAN is typically 0 to 15% below the measured edge of absorption, by our tests."], "caution": "Some of these results are doubtful; see the notes after them.", "structure": {"cell": {"a": 6.045, "b": 10.603, "c": 18.197}, "sites": [["Ba", "4a", 0, 0.0038, 0], ["Ba", "4a", 0, 0.0047, 0.2302], ["Ba", "4a", 0, 0.3111, 0.3874], ["Ba", "4a", 0, 0.3245, 0.6139], ["Ba", "4a", 0, 0.3477, 0.8425], ["Nb", "4a", 0, 0.3356, 0.0355], ["Nb", "4a", 0, 0.3407, 0.1967], ["O", "4a", 0, 0.071, 0.366], ["O", "4a", 0, 0.193, 0.1272], ["O", "4a", 0, 0.4769, 0.9734], ["O", "4a", 0, 0.4874, 0.7332], ["O", "8b", 0.2218, 0.407, 0.1109], ["O", "8b", 0.2289, 0.2373, 0.9904], ["O", "8b", 0.2398, 0.2847, 0.2549]], "relaxed_in": "r²SCAN", "starting_structure": "a calculated one from the Alexandria database"}, "values": {"largest_r_pm_per_V": null, "largest_n3r_pm_per_V": null, "largest_n3r_over_the_permittivity_along_the_field_pm_per_V": null, "largest_electrons_part_pm_per_V": 0.47, "refractive_indices_for_light_polarised": {"along a": 1.988, "along b": 2.007, "along c": 2.05}}, "ground_state": {"method": "r²SCAN", "program": "dft", "energy_above_hull_meV_per_atom": 17, "magnetic_order": "none"}, "notes_on_the_results": {"notes": ["No r is given. A vibration at Γ is imaginary, at 77i cm⁻¹, so in r²SCAN the crystal would distort, unless zero-point motion or heat holds it. The ions' response is given only at a minimum. That vibration's kinetic energy is 61% O and 37% Ba. Moving the atoms along the vibration at 77i cm⁻¹ would lower the space group to P2_1."]}, "run_times": {"this_property": ["r²SCAN DFPT Raman tensors and χ⁽²⁾ with their ground state (34 atoms, 9 k-points, 32-point k-mesh for the density and further k-points of its own for the field's response): 4.6 min on 16 vCPUs (Intel Xeon).", "r²SCAN DFPT Γ-point phonons, permittivity and Born charges with their ground state (34 atoms, 24 k-points, further k-points of its own for the field's response): 5.6 min on 16 vCPUs (Intel Xeon).", "Together these used 2.7 vCPU-hours."]}}